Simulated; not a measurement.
{"formula": "KLi2AcAs2", "space_group": "P-3m1", "property": "band gap", "method": {"name": "HSE06, without phonons or spin–orbit coupling, but for the values that name the coupling", "program": "dft", "known_error": "In our tests on 150 semiconductors to which it gave 1 to 4 eV, HSE06 missed the measured gap by 0.3 eV on average, and was up to about 1 eV too narrow in ionic ones."}, "notes": ["The change that spin–orbit coupling makes to the gap is from HSE06 made self-consistent with it.", "In our tests on 16 gaps under 4 eV, HSE06 with the coupling was 0.2 eV narrower than measured on average, and it can be 1 eV narrower in an ionic crystal."], "values": {"band_gap_eV": 1.57, "gap_type": "indirect", "valence_top_at": "Γ", "conduction_bottom_at": "L", "least_direct_gap_eV": 1.93, "least_direct_gap_at": "Γ", "band_gap_with_spin_orbit_eV": 1.47, "least_direct_gap_with_spin_orbit_eV": 1.81}, "structure": {"cell": {"a": 4.513, "c": 8.67}, "sites": [["K", "1a", 0, 0, 0], ["Li", "2d", "1/3", "2/3", 0.2358], ["Ac", "1b", 0, 0, 0.5], ["As", "2d", "1/3", "2/3", 0.7208]], "relaxed_in": "r²SCAN+rVV10", "starting_structure": "a calculated one from the Alexandria database"}, "ground_state": {"method": "r²SCAN+rVV10", "program": "dft", "energy_above_hull_meV_per_atom": 0, "band_gap_eV": 1.34, "band_gap_with_spin_orbit_eV": 1.25, "magnetic_order": "none"}, "run_times": {"this_property": ["HSE06 single point with band energies, 2 runs (6 atoms): 9 s (36 k-points, bands at 1 k-point) and 19 s (108 k-points, bands at 4 k-points) on 16 vCPUs (Intel Xeon).", "HSE06+SOC single point with band energies (6 atoms, 36 k-points, bands at 1 k-point): 2.0 min on 32 vCPUs (Intel Xeon).", "Together these used 71 vCPU-minutes."]}}